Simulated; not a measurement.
{"formula": "CsHBrCl", "space_group": "Ima2", "property": "band gap", "method": {"name": "HSE06, without phonons or spin–orbit coupling, but for the values that name the coupling", "program": "dft"}, "notes": ["The change that spin–orbit coupling makes to the gap is from HSE06 made self-consistent with it."], "structure": {"cell": {"a": 8.937, "b": 7.47, "c": 7.516}, "sites": [["Cs", "4a", 0, 0, 0], ["H", "4b", 0.25, 0.0257, 0.4707], ["Br", "4b", 0.25, 0.646, 0.1475], ["Cl", "4b", 0.25, 0.1638, 0.3364]], "relaxed_in": "r²SCAN+rVV10", "starting_structure": "a calculated one, made by putting other elements into a structure from the Materials Project or the Crystallography Open Database and relaxing it with the learned potential PET-OMat"}, "values": {"band_gap_eV": 5.86, "gap_type": "direct", "valence_top_at": "Γ", "conduction_bottom_at": "Γ", "least_direct_gap_eV": 5.86, "band_gap_with_spin_orbit_eV": 5.75, "least_direct_gap_with_spin_orbit_eV": 5.75}, "ground_state": {"method": "r²SCAN+rVV10", "program": "dft", "energy_above_hull_meV_per_atom": 3, "band_gap_eV": 5.2, "magnetic_order": "none"}, "notes_on_the_results": {"on_the_method": {"known_error": "In our tests on ten ionic halides to which it gave 4 to 6 eV, HSE06 was 1.1 to 2.6 eV narrower than the measured band gap."}}, "run_times": {"this_property": ["HSE06 single point with band energies (8 atoms, 3×3×3 k-mesh, bands at 5 k-points): 14 s on 16 vCPUs (AMD EPYC).", "r²SCAN+SOC single point with band energies (8 atoms, 3×3×3 k-mesh, with a search for the band edges over many further k-points): 8 s on 16 vCPUs (AMD EPYC).", "HSE06+SOC single point (8 atoms, 3×3×3 k-mesh): 31 s on 16 vCPUs (AMD EPYC).", "r²SCAN single point, 2 runs (8 atoms): 8 s (45 k-points) and 17 s (192 k-points) on 4 vCPUs (AMD EPYC).", "r²SCAN single point with band energies, 2 runs (8 atoms, 45 k-points): 10 s (bands at 4 k-points) and 20 s (bands at 54 k-points) on 4 vCPUs (AMD EPYC).", "Together these used 18 vCPU-minutes."]}}